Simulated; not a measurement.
{"subject": "Diffusion of one Cu adatom on Ru(0001) with Co in a quarter of its top layer", "series": ["Adatoms on Ru(0001) with Co in a quarter of its top layer, in which the adatom changes", "Cu adatoms on Ru(0001), with a solute in a quarter of its top layer, in which the solute changes"], "substrate": "The cell has Co₄Ru₆₀ and one adatom, in 10.76 × 10.76 Å at 60°, and is 21.9 Å high. It was cut from the hcp crystal (a = 2.691 Å in PBEsol, and r²SCAN+rVV10's c/a of 1.577), with close-packed rows along x, and its lowest 32 atoms are held. The added element's arrangement is a chosen model, p(2×2), and wasn't compared with others, such as mixed, clustered or misfitted ones. In PBEsol the slab's moments of over 0.3 μB are all parallel. The clean slab was relaxed in each semilocal method, also from one random shake, which found nothing lower by over 0.02 eV. No other reconstruction was tried, whatever the real face does.", "method": {"PBEsol": "Plane-wave PAW in the DFT code, with a cutoff of 420 eV (the middle of a smooth one), 3 × 3 k-points centred on Γ, Gaussian smearing of 0.15 eV extrapolated to zero, and a dipole correction. Spin is collinear, with a free moment. Each site and saddle is converged to 0.03 eV/Å on DFT's own forces, and each saddle's DFT curvature along its path is negative or nearly zero, unless a doubt says otherwise. Forces had an SCF tolerance of 1e-6 eV an atom, which is looser than the default. Each energy had the default, and the program's search for lower electronic states. In a magnetic slab that search keeps the order of the slab's moments.", "r²SCAN+rVV10": "Converged in the same way at its own lattice constant (+0.2%), with a cutoff of 510 eV. Its points began at PBEsol's, and it had no search of its own for other sites or paths.", "RPBE": "Converged in the same way at its own lattice constant (+1.6%), with a cutoff of 420 eV. Its points began at PBEsol's, and it had no search of its own for other sites or paths.", "search": "The learned potential PET-OMat-S v1.0.0 and then PET-OMAD-S v1.0.0, corrected to this case's 16 PBEsol points, proposed the structures. From 9 unlike places it found 4 sites and traced 5 paths between sites, and 6 exchanges with one surface atom, of which DFT followed the lowest if it came within about 0.6 eV of the hops. Every energy here is DFT's, but which sites a saddle joins, and the stability of each point in other directions, rest on that corrected potential. An exchange that DFT didn't follow can still end far below the adatom's lowest site.", "left_out": "The energies have no zero-point or thermal part, and no spin–orbit coupling. The cell is neutral, and the surface has no defects but those named."}, "known_errors": ["No measurement on a strained, capped, alloyed or partly covered metal was compared. Against 87 measured barriers on flat faces, mostly of metals, r²SCAN+rVV10's median error is 26% (0.08 eV), more often too high than too low, which misses our mark of 20%. Between cases that share an adatom or a substrate and differ by over 0.1 eV, it has the right order in 169 of 186 pairs, with a mean error of 47% of the mean difference. The measurements have errors too, and those of different laboratories sometimes differ severalfold. On the 67 that all three have, the median errors are 25% in r²SCAN+rVV10, 26% in PBEsol and 19% in RPBE.", "Against 26 measured adsorption energies of metal atoms, nearly all on metals, r²SCAN+rVV10's median error is 26% (0.53 eV; always guessing the measured median gives 15%), and it binds too strongly in 21. That misses our mark of 10%.", "A harder search from other starts, begun on another potential, was made for 24 random cases of this sort. It changed none of 31 barriers by over 0.03 eV, and 2 more had a value in only one of the searches. Rearranged structures are only met by chance, and it met one over 0.1 eV below the usual search's lowest in 1 of those cases. In one its lowest site was 1.6 eV (20%) higher.", "In 15 random cases on flat metals, two more layers with a finer k-mesh and more vacuum changed barriers by a mean of 0.01 eV (2% of their mean size) and at most 0.03 eV, and adsorption energies by a mean of 0.04 eV (1% or less of their mean size) and at most 0.14 eV. In 1 case the larger cell gave no barrier. In one more the two cells' lowest sites were unlike structures, 2.8 eV apart.", "In 11 random cases on flat metals, a wider cell changed barriers by a mean of 0.01 eV (3% of their mean size) and at most 0.07 eV, and adsorption energies by a mean of 0.04 eV (1% of their mean size) and at most 0.11 eV. In one more the two cells' lowest sites were unlike structures, 1.1 eV apart."], "meanings": "An adsorption energy is from the clean slab and the free atom, and is negative where the atom binds. A barrier for hopping is the highest saddle on the lowest route that was found from the adatom's lowest site to a copy of it, less that site's energy. A structure counts as rearranged, and not as a site, if an atom of the slab has left its place, or if the adatom lies over 2 Å below where it would touch the slab from above (by covalent radii).", "energies_eV": {"barrier for hopping, in the easiest direction": {"PBEsol": 0.199, "r²SCAN+rVV10": 0.129, "RPBE": 0.107}, "adsorption energy": {"PBEsol": -3.613, "r²SCAN+rVV10": -3.57, "RPBE": -2.743}}, "agreement_between_methods": ["The barrier for hopping spans 0.092 eV among these 3 methods, or 63% of their mean size.", "The adsorption energy spans 0.870 eV among these 3 methods, or 26% of their mean size.", "They agree on the sign of each energy that more than one of them gives."], "rates_per_second": {"about": "At 25, 100, 250 and 400 °C, for crossing one copy of that saddle from the site that its barrier counts from, by transition-state theory with no tunnelling or recrossing. Every method takes PBEsol's prefactors, which treat the adatom alone, on a held slab, as a quantum harmonic oscillator. The prefactors haven't been checked against measurements, and an error of 0.1 eV in a barrier changes a rate 49-fold at 25 °C and 5.6-fold at 400 °C.", "hopping, in the easiest direction": {"prefactor": "2.1e12, 2.1e12, 2.1e12, 2.1e12 (from vibrations of 2.4, 2.9 and 5.7 THz at the site, and 3.3 and 5.9 THz across the saddle)", "note": "The barrier is under 3 kT from 250 °C in r²SCAN+rVV10 and RPBE. The motion is then no longer by separate hops, and the rate is only a scale.", "PBEsol": "9.0e8, 4.3e9, 2.5e10, 6.7e10", "r²SCAN+rVV10": "1.4e10, 3.8e10, 1.2e11, 2.2e11", "RPBE": "3.2e10, 7.5e10, 1.9e11, 3.3e11", "fastest_over_slowest": "36, 17, 7.7, 4.9"}}, "routes_in_PBEsol": {"barrier for hopping, in the easiest direction": "Routes of this height span the whole plane. On the corrected potential one of them has 4 moves, of 1.3, 1.3, 1.8 and 1.8 Å, and advances by (5.4, 0.0) Å."}, "sites_and_saddles_in_PBEsol": {"lowest site": {"place": "0.2 Å from an hcp hollow (above an atom of the second layer)", "nearest_neighbours_A": "1 Co at 2.35, 2 Ru at 2.49", "height_over_the_clean_slab's_outermost_atom_A": 1.81, "most_displaced_atom_of_the_slab": "Co, by 0.08 Å", "adatom's_Bader_charge_e": 0.04, "adatom's_Hirshfeld_moment_muB_along_the_top_layer's": -0.01, "change_in_the_work_function_eV": -0.26, "atoms_around_the_adatom_A": "Cu 0.00 0.00 0.00; Co 0.00 1.40 -1.88; Ru 1.38 -1.04 -1.80; Ru -1.38 -1.04 -1.80; Ru 2.67 1.34 -1.80; Ru -2.68 1.34 -1.80; Ru 0.00 -3.33 -1.81; Ru 0.00 -0.22 -3.84"}, "saddle of the hop": {"energy_over_the_lowest_site_eV": 0.199, "place": "a bridge", "nearest_neighbours_A": "2 Ru at 2.42", "height_over_the_clean_slab's_outermost_atom_A": 1.97, "most_displaced_atom_of_the_slab": "Ru, by 0.07 Å", "adatom's_Bader_charge_e": 0.06, "adatom's_Hirshfeld_moment_muB_along_the_top_layer's": 0.01, "change_in_the_work_function_eV": -0.33, "adatom's_rough_share_of_the_motion_along_the_path": 0.99, "atoms_around_the_adatom_A": "Cu 0.00 0.00 0.00; Ru 1.40 -0.03 -1.98; Ru -1.40 -0.03 -1.98; Ru 0.00 -2.31 -1.95; Co 0.00 2.29 -1.99; Ru -2.69 2.34 -1.97; Ru 2.70 2.34 -1.97; Ru 0.00 0.78 -4.01; Co 2.69 -2.34 -2.02; Co -2.69 -2.34 -2.02"}}, "clean_surface": {"work_function_eV": {"PBEsol": 5.07, "r²SCAN+rVV10": 4.99, "RPBE": 4.72}, "top_layer's_d_band_centre_from_the_Fermi_level_eV": {"PBEsol": {"Co": -1.23, "Ru": -1.48}}, "largest_Hirshfeld_moment_of_an_atom_muB": {"PBEsol": 1.03, "r²SCAN+rVV10": 1.84, "RPBE": 1.43}}, "free_atom": {"moment_muB": {"PBEsol": 1.0, "r²SCAN+rVV10": 1.0, "RPBE": 1.0}}, "run_times": ["r²SCAN+rVV10 relaxation of a bulk metal in the DFT code (2 atoms): 12 s on 8 vCPUs (AMD EPYC).", "r²SCAN+rVV10 relaxation of a clean slab (64 atoms): 641 s on 16 vCPUs (AMD EPYC).", "PBEsol relaxation of a bulk metal in the DFT code (2 atoms): 8 s on 8 vCPUs (AMD EPYC).", "PBEsol relaxation of a clean slab, 2 runs (64 atoms): 39 to 568 s each on 16 vCPUs (AMD EPYC).", "search for sites and paths on the learned potential PET-OMat-S v1.0.0 (65 atoms): 191 s on 8 vCPUs (AMD EPYC).", "PBEsol single points that steer the search in the DFT code, 4 runs (65 atoms): 274 to 1,140 s each on 16 vCPUs (Intel Xeon).", "search for sites and paths on the learned potential PET-OMAD-S v1.0.0, corrected to the DFT points so far, 2 runs (65 atoms): 156 to 190 s each on 8 vCPUs (AMD EPYC).", "PBEsol points that settle a minimum, and its search for lower states, in the DFT code (65 atoms): 1,319 s on 16 vCPUs (Intel Xeon).", "PBEsol points that settle a saddle, and its search for lower states, in the DFT code, 2 runs (65 atoms): 1,658 to 2,932 s each on 16 vCPUs (Intel Xeon).", "PBEsol single point of a clean slab, with the search for lower states, in the DFT code (64 atoms): 400 s on 16 vCPUs (AMD EPYC).", "PBEsol states of a free atom in the DFT code (1 atoms): 11 s on 8 vCPUs (AMD EPYC).", "PBEsol single points for the adatom's vibrations in the DFT code, 2 runs (65 atoms): 246 to 381 s each on 16 vCPUs (AMD EPYC, Intel Xeon).", "r²SCAN+rVV10 single point of a clean slab, with the search for lower states, in the DFT code (64 atoms): 580 s on 16 vCPUs (AMD EPYC).", "r²SCAN+rVV10 states of a free atom in the DFT code (1 atoms): 30 s on 8 vCPUs (AMD EPYC).", "r²SCAN+rVV10 points that settle a minimum, and its search for lower states, in the DFT code (65 atoms): 793 s on 16 vCPUs (AMD EPYC).", "r²SCAN+rVV10 points that settle a saddle, and its search for lower states, in the DFT code, 2 runs (65 atoms): 1,019 to 1,563 s each on 16 vCPUs (AMD EPYC).", "RPBE relaxation of a bulk metal in the DFT code (2 atoms): 8 s on 8 vCPUs (AMD EPYC).", "RPBE relaxation of a clean slab, 2 runs (64 atoms): 37 to 558 s each on 16 vCPUs (AMD EPYC).", "RPBE single point of a clean slab, with the search for lower states, in the DFT code (64 atoms): 478 s on 16 vCPUs (AMD EPYC).", "RPBE states of a free atom in the DFT code (1 atoms): 11 s on 8 vCPUs (AMD EPYC).", "RPBE points that settle a minimum, and its search for lower states, in the DFT code (65 atoms): 2,021 s on 16 vCPUs (Intel Xeon).", "RPBE points that settle a saddle, and its search for lower states, in the DFT code, 2 runs (65 atoms): 2,376 to 2,917 s each on 16 vCPUs (AMD EPYC 9755, Intel Xeon)."]}